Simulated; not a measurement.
{"formula": "V2WSi2", "space_group": "P4/mbm", "property": "electric field gradients and quadrupole couplings", "method": {"name": "r²SCAN", "program": "dft", "known_error": "In our tests on 74 crystals, 83 quadrupole couplings of various elements lay typically 10% from the measured ones, and within 25% four times in five, though small ones can be far off."}, "notes": ["The gradients are for atoms at rest. Vzz is the tensor's principal value of largest size. A coupling is the size of eQVzz/h, for the isotope's tabulated quadrupole moment Q (Stone, IAEA, INDC(NDS)-0833, 2021).", "Spin–orbit coupling is left out, which can move the gradients at and beside W. In our tests it moved some heavy elements' by next to nothing, and Bi's in Bi₂Se₃ by over half.", "We haven't compared a gradient at W with measurement, so the known error doesn't cover it."], "caution": "Some of these results are doubtful; see the notes after them.", "structure": {"cell": {"a": 6.443, "c": 3.219}, "sites": [["V", "4g", 0.1679, 0.6679, 0], ["W", "2b", 0, 0, 0.5], ["Si", "4h", 0.37, 0.87, 0.5]], "relaxed_in": "r²SCAN", "starting_structure": "a calculated one from the Alexandria database"}, "values": {"sites": {"V": {"Vzz_1e21_V_per_m2": -1.13, "asymmetry": 0.36, "Vzz_axis": "along c", "isotope": "51V", "quadrupole_coupling_size_MHz": 1.42, "highest_NQR_line_MHz": 0.3}, "W": {"Vzz_1e21_V_per_m2": 8.68, "asymmetry": 0.0}, "Si": {"Vzz_1e21_V_per_m2": -2.2, "asymmetry": 0.0}}}, "ground_state": {"method": "r²SCAN", "program": "dft", "energy_above_hull_meV_per_atom": 97, "magnetic_order": "none"}, "notes_on_the_results": {"notes": ["By Löwdin's projections, V's d orbitals hold 4.13 electrons, and dxy + dx²−y² − (dxz + dyz)/2 − dz² is −0.10, with z along the axis of Vzz. These counts move charge from anions to cations, so they compare only between sites with like neighbours, and to about 0.03 electron. A positive imbalance makes Vzz more positive, but uneven p orbitals, which aren't counted, often outweigh it.", "At W and Si, a coarser mesh of k-points may change the gradient by up to a quarter, or by 0.04 × 10²¹ V/m² where it is small."]}, "run_times": {"this_property": ["r²SCAN single point with electric field gradients (10 atoms, 2,916 k-points): 20 s on 16 vCPUs (Intel Xeon).", "r²SCAN single point with electric field gradients (10 atoms, 1,372 k-points): 41 s on 4 vCPUs (Intel Xeon).", "r²SCAN single point (10 atoms, 648 k-points): 37 s on 4 vCPUs (Intel Xeon).", "Together these used 11 vCPU-minutes."]}}